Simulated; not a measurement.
{"formula": "Fr3Lu(PO4)2", "space_group": "P-3m1", "property": "point defect", "of": {"defect": "interstitial O"}, "method": {"name": "HSE06 supercell at one k-point, with the atoms held where r²SCAN left them after a search in PBEsol, and corrected for its size", "program": "VASP 6.6.1, with our DFT code for the band gap and the permittivities, and pydefect 0.10.1 for the correction", "known_error": "This sort of defect wasn't checked systematically, but donors' levels deeper than 0.1 eV were 0.3 eV from measured ones on average, and anion vacancies' 0.5 eV."}, "notes": ["Charges from +2 to −2 were calculated, in a supercell of 56 atoms whose images lie 10.5 Å apart. There, at one mean-value k-point, away from Γ, VASP relaxed 16 defect structures with PBEsol, and then, with r²SCAN, the best at each charge that the defect held. A relaxation stops, often at its first step in the second functional, once it is predicted to gain under 4 meV more in the first or 8 meV in the second, and that gain is counted. One that runs out of steps may have up to 50 meV left. The size correction (after Kumagai and Oba) uses a static permittivity of 9.5 to 11.4 by axis.", "Each charge's spin was chosen at a k-point that splits degenerate levels, and in PBEsol unless another came close there, so a higher one may be the true one. Only its likeliest places were calculated, so a lower one may have been missed. Only the nearest neighbours are listed, so longer bonds may be left out.", "The remaining notes are on the crystal's structure and ground state.", "Nearly all the compounds of Fr from which the hull is built are copies of like elements' compounds, so a missing competing phase is likelier than usual.", "The gap in r²SCAN is typically 20 to 30% too narrow, by our tests."], "caution": "Some of these results are doubtful; see the notes after them.", "values": {"host_band_gap_eV": 6.08, "stable_charges": [1, 0, -1, -2], "transition_levels": [{"charges": "+1/0", "above_valence_band_eV": 1.1, "below_conduction_band_eV": 4.98}, {"charges": "0/-1", "above_valence_band_eV": 3.46, "below_conduction_band_eV": 2.62}, {"charges": "-1/-2", "above_valence_band_eV": 4.55, "below_conduction_band_eV": 1.53}]}, "structure": {"cell": {"a": 5.768, "c": 8.76}, "sites": [["Fr", "1a", 0, 0, 0], ["Fr", "2d", "1/3", "2/3", 0.2264], ["Lu", "1b", 0, 0, 0.5], ["P", "2d", "1/3", "2/3", 0.6967], ["O", "2d", "1/3", "2/3", 0.8714], ["O", "6i", 0.1865, 0.8135, 0.6382]], "relaxed_in": "r²SCAN", "starting_structure": "a guess, made by putting other elements into a known structure and scaling its cell"}, "ground_state": {"method": "r²SCAN", "program": "our DFT code", "energy_above_hull_meV_per_atom": 0, "magnetic_order": "none"}, "notes_on_the_results": {"notes": ["VASP then ran HSE06 on five of the defect's structures and on the perfect cell, with the atoms held. Those are the states that were stable in r²SCAN or might become so, and the hybrid hasn't tested any other charge. The valence-band top is the perfect cell's highest level, moved by r²SCAN's step from its k-point to the true top, and the gap of 6.1 eV is HSE06's by our DFT code. These values leave out spin–orbit coupling, which hardly changes the ground state's gap.", "As the Fermi level rises through the gap, the defect's charge goes from +1 to 0, then −1, then −2. (+1/0) lies 1.10 eV above the valence-band top and 4.98 eV below the conduction-band bottom. (0/−1) lies 3.46 eV above the valence-band top and 2.62 eV below the conduction-band bottom. (−1/−2) lies 4.55 eV above the valence-band top and 1.53 eV below the conduction-band bottom.", "Counting from the valence-band top, the study from r²SCAN's energies, in the same gap, has (+1/0) at 1.11 eV; (0/−1) at 3.38 eV; (−1/−2) at 4.51 eV.", "At a charge of −2, it has 1 P at 1.66 Å, and one O atom has moved 1.2 Å away from it. At a charge of −1, with one unpaired electron and 89% of the atoms' spin on one O, it has 2 O at 2.50 to 2.63 Å and 4 Fr at 2.79 to 2.81 Å. At a charge of 0, it has 1 O at 1.51 Å. At a charge of +1, with one unpaired electron and 96% of the atoms' spin on two O, it has 1 O at 1.34 Å.", "At a charge of +2, HSE06 leaves a force of 1.4 eV/Å, net of any in the perfect cell, on an atom of a localised state that misses being stable by 0.41 eV, so that state might gain up to some tenths of an eV by relaxing.", "HSE06 often makes so wide a gap too narrow, by a few tenths of an eV or, in the widest, by over 2 eV, so levels may lie further from one edge or both than is given, and one just inside the true gap may be missed."]}, "run_times": {"this_property": ["Our DFT code, r²SCAN single point (14 atoms, 48 k-points): 12 s on 4 vCPUs (Intel Xeon).", "Our DFT code, HSE06 single point with band energies (14 atoms, 36 k-points, bands at 2 k-points): 2.6 min on 16 vCPUs (Intel Xeon).", "Our DFT code, r²SCAN single point with band energies (14 atoms, 100 k-points, bands at 4 k-points): 16 s on 4 vCPUs (Intel Xeon).", "Our DFT code, r²SCAN DFPT Γ-point phonons, permittivity and Born charges with their ground state (14 atoms, 48 k-points, 4×4×4 k-mesh for the field's response in a reduced basis): 3.2 min on 16 vCPUs (AMD EPYC).", "pydefect, finite-size charge corrections, 19 runs: 2 to 3 s each on 4 vCPUs, summing to 45 s.", "Its runs, timed or not, include those on the perfect crystal, and the semilocal search for the defect's structures."]}}